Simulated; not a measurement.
{"material": "amorphous Co₇₃B₂₀Zr₇", "nominal_atomic_percent": {"B": 20.0, "Co": 73.0, "Zr": 7.0}, "how_its_cells_were_made": "The learned potential PET-OMat-S 1.0 cooled 4 melts of about 100 atoms (starting temperature 2500 to 2600 K) at 69 to 72 K/ps, with its pressure corrected to DFT's, to 45% of their starting temperature, and then to 300 K in a few ps. VASP, in r²SCAN at one k-point, with collinear spin from a ferromagnetic start, then relaxed each glass's atoms and volume at 0 K. So fast a quench leaves more disorder than a real glass has, and the composition may really crystallise or unmix.", "cell": "Number 4 of 4. One cell's values scatter about the glass's.", "atoms_in_the_cell": {"B": 20, "Co": 74, "Zr": 7}, "structure": {"method": "A learned potential's quench, relaxed in r²SCAN by VASP.", "cubic_cell_side_angstrom": 10.193, "positions_angstrom": {"B": [[3.9, 4.77, 9.85], [8.36, 4.27, 4.6], [5.9, 1.32, 6.26], [5.07, 0.14, 0.92], [9.2, 0.16, 3.96], [7.91, 5.96, 9.57], [8.49, 2.49, 7.42], [9.86, 5.12, 5.15], [5.07, 7.55, 9.96], [6.52, 6.96, 6.27], [8.96, 3.64, 10.09], [8.81, 1.45, 5.74], [1.51, 2.36, 9.36], [2.85, 7.09, 4.9], [1.1, 6.37, 8.69], [9.3, 4.6, 1.49], [7.99, 0.8, 2.68], [7.06, 7.17, 2.89], [4.16, 1.12, 10.05], [7.18, 6.38, 7.95]], "Co": [[5.74, 9.25, 6.09], [7.99, 4.4, 8.22], [0.5, 3.03, 0.81], [5.34, 7.43, 7.89], [10.05, 8.42, 3.61], [8.03, 6.31, 1.36], [2.72, 0.84, 8.63], [3.44, 5.06, 5.46], [7.17, 3.12, 5.95], [3.99, 0.82, 6.68], [1.91, 4.62, 9.22], [2.14, 7.82, 3.1], [10.03, 4.05, 3.25], [5.69, 5.61, 9.41], [2.24, 6.65, 6.91], [3.99, 1.77, 2.1], [3.79, 6.11, 3.37], [3.79, 9.63, 2.5], [7.97, 2.01, 9.3], [0.03, 0.82, 9.88], [4.96, 0.87, 4.48], [7.55, 0.76, 7.07], [8.75, 6.2, 3.76], [6.06, 0.32, 2.6], [7.12, 7.76, 9.54], [3.82, 4.91, 7.77], [7.92, 8.97, 2.74], [4.94, 4.08, 1.46], [8.42, 2.42, 1.49], [9.45, 9.62, 5.88], [3.88, 3.51, 3.65], [5.47, 8.24, 3.64], [7.61, 4.28, 2.66], [2.1, 0.97, 0.84], [3.49, 8.78, 7.3], [9.91, 5.44, 9.99], [3.57, 9.21, 10.1], [4.75, 3.08, 5.81], [1.53, 9.06, 1.29], [6.15, 2.62, 3.37], [7.62, 7.97, 4.84], [0.22, 6.39, 2.14], [5.67, 6.21, 1.72], [5.93, 8.57, 1.23], [7.63, 0.18, 0.67], [9.76, 7.24, 5.87], [0.46, 1.6, 4.74], [1.65, 2.29, 2.75], [1.43, 8.41, 5.45], [7.75, 8.34, 7.13], [7.28, 0.32, 4.69], [9.23, 6.95, 8.26], [7.1, 4.18, 0.37], [5.87, 5.08, 6.9], [1.75, 0.27, 6.25], [8.52, 2.31, 3.91], [1.19, 6.07, 4.35], [3.56, 9.19, 4.87], [8.13, 5.62, 6.19], [1.63, 10.11, 3.53], [1.68, 3.82, 4.65], [10.11, 3.26, 8.55], [4.59, 7.13, 5.73], [1.62, 6.96, 0.39], [3.31, 2.89, 10.14], [9.64, 3.35, 6.01], [5.98, 1.99, 0.73], [2.86, 1.61, 4.64], [9.97, 0.63, 2.13], [3.35, 6.78, 9.14], [3.71, 7.41, 1.42], [10.12, 1.13, 7.48], [0.38, 5.23, 7.15], [8.69, 9.68, 8.7]], "Zr": [[1.1, 8.84, 8.37], [9.36, 8.33, 0.64], [5.54, 2.87, 8.42], [2.24, 4.78, 1.8], [6.05, 5.35, 4.33], [5.81, 9.93, 8.72], [2.18, 2.92, 7.03]]}}, "density": {"method": "The volume that VASP's r²SCAN gave after the learned potential's quench.", "known_error": "Against 31 measured amorphous metals it was 3% high on average, and its root-mean-square error in a change was 9%.", "g_per_cm3": 8.18}}